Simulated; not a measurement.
{"material": "amorphous SiO₂/largely crystalline HfO₂ with an oxide layer of 50% Ce and 50% Gd, at 10.9×10¹⁴ cations/cm²", "family": "thinner and thicker dipole layers between amorphous silica and largely crystalline hafnia", "design": {"dopant": "Ce", "codopant": "Gd", "share": 50, "cations": 12}, "added_cations_1e14_per_cm2": {"Ce": 5.44, "Gd": 5.44}, "method": "Learned potentials made this structure. NEP89 quenched the two films, and PET-MAD relaxed them, and then, with every mass set to 25 u, melted the middle of the stack at 5000 K, held it at 3200 K for 4.5 ps, cooled it to 1400 K in 9 ps and then to 100 K, and relaxed it. r²SCAN in VASP at 420 eV (PAW, Γ point, dipole correction) then relaxed it for up to 12 steps, towards 0.12 eV/Å. Atoms tagged 0 stayed where the potentials put them, and those tagged 2 moved as one body. A threshold shift is the vacuum step of a blank, which is the same stack with a layer of HfO₂, less this stack's. The learned potential is poor for open 4f shells, so it melted Y in place of Gd, and only the DFT relaxation tells the two apart. There Gd is trivalent, with its 4f electrons held in the core, so their levels are left out of the gap. Our DFT code has no PAW file of Eu, Gd or Yb with 4f in the core, so VASP calculated these cells. The undoped ones are our DFT code's. The blank's layer has as many cations as this one. What HSE06 adds to the blank is taken from a blank with eight. No cell was tested for whether bonds still join the silica to the hafnia.", "check_against_measurements": "At this dose the method failed its check. With La, Al and Y, mean shifts from the blank were 0.37 V off, where predicting no shift gives 0.29, though the three came out in the measured order. From the stack with no layer, which wasn't the check's zero, they were 0.20 V off. The measured values were interpolated or scaled from other doses, and the other elements and quantities are unchecked at this one. No measured shift was compared for Ce. Measured with Gd alone, in other stacks: about −0.35 V from a cap of unknown dose, though +0.11 V without the gate's silicon overlayer (Caraveo-Frescas et al., Applied Physics Letters, 2012).", "limits": "There is no silicon channel, gate metal or fixed charge, and the layer was put at the interface by hand. The potentials have no explicit long-range electrostatics. PET-MAD's energies favour large dipoles more than r²SCAN's do, so it probably exaggerates differences between layers. The slab's free faces can set its gap. The melt's height is fixed by an assumed volume for each oxide, which the added thickness mostly repeats.", "note": "This is one small glass. Its step scatters from glass to glass by 0.6 to 1.2 V, depending on the layer, so only the mean of many is a prediction. A state's shares are of its weight inside VASP's PAW spheres, and another division would give other shares.", "zero_of_the_shifts": "The blank only adds HfO₂ to HfO₂, which should shift nothing, yet its vacuum step lies 0.41 ± 0.05 V from that of the stack with no layer, for an unknown cause. So the zero of these shifts is unsure by about that much, and those from the blank were mostly more negative than the measured ones.", "threshold_shift_of_all_cells_V": {"mean": -0.702, "standard_error": 0.07, "cells": 125, "mean_from_the_stack_with_no_layer": -0.285}, "r2SCAN": {"vacuum_step_hafnia_less_silica_eV": -0.932, "slab_gap_eV": 1.589, "highest_filled_state_shares": {"Si": 0.0, "O": 0.89, "Hf": 0.02, "Ce": 0.04, "Gd": 0.04}, "lowest_empty_state_shares": {"Si": 0.0, "O": 0.01, "Hf": 0.0, "Ce": 0.98, "Gd": 0.0}, "threshold_shift_V": -0.497, "largest_force_left_eV_per_angstrom": 0.114, "dopants": {"Ce": {"effective_coordination_number": 5.63, "oxygen_bond_angstrom": 2.275, "share_of_its_oxygens_on_Si": 0.14, "share_of_its_oxygens_on_Hf": 0.69}, "Gd": {"effective_coordination_number": 5.7, "oxygen_bond_angstrom": 2.301, "share_of_its_oxygens_on_Si": 0.28, "share_of_its_oxygens_on_Hf": 0.55}}, "Si_O_Si_bridges": 44, "oxygens_on_one_Si": 8, "O_O_bonds": 0}, "structure_from_the_learned_potentials": {"cell_angstrom": [10.5, 10.5, 31.0], "elements": "Si Si O O O Si O Si Si O O Si O O Si O O O O O O Si O O Si Si Si Si O O O Si O O O O Si O Si O O O O O Si O O O Si O O Si O Si O O Si O O O Si O Si O O O O O Si O Si O O O O Hf O Hf O Hf O O Hf O Hf Hf O O Hf O O O Hf O Hf O Hf O O O Hf O Hf O Hf Hf O Hf O O O O O O O O O O O O Hf O O O O Hf Hf O O Hf O O O Hf Hf Hf O Hf O O Hf O O O O O O O O Ce O O O Ce O Ce Gd Gd Ce O Gd O O O O O O O O O O Gd Gd Ce Ce O Gd", "tags": "011011000100011110110110101111011001110111111100100100111010000011000100212111112222122221121212211111221112212111212121221212121222212221112211111111111111111111111111111111111", "positions_angstrom": [[5.265, 9.789, 6.376], [7.584, 5.747, 9.476], [3.889, 7.887, 14.77], [4.364, 3.748, 6.781], [8.777, 5.379, 10.494], [3.393, 6.612, 13.92], [2.082, 4.79, 7.432], [4.171, 7.804, 8.39], [0.012, 1.104, 7.103], [4.8, 10.29, 15.3], [4.382, 6.175, 8.109], [0.307, 8.926, 6.112], [2.952, 1.602, 7.586], [9.726, 3.961, 19.144], [9.31, 8.742, 11.422], [2.94, 4.102, 12.536], [8.48, 7.628, 12.252], [5.263, 8.869, 7.754], [9.67, 3.092, 11.194], [0.324, 8.493, 20.039], [6.665, 4.502, 8.902], [4.346, 8.199, 11.556], [1.795, 2.932, 9.328], [0.81, 10.486, 6.215], [8.441, 0.292, 13.22], [8.231, 9.89, 6.348], [0.77, 9.85, 13.253], [6.922, 7.177, 12.107], [5.898, 8.47, 11.983], [2.712, 0.55, 10.123], [0.596, 0.721, 8.601], [8.211, 3.034, 11.943], [6.562, 6.658, 13.616], [3.448, 6.298, 5.74], [4.139, 8.991, 5.45], [7.369, 10.155, 14.17], [2.998, 0.484, 11.717], [7.173, 2.634, 10.742], [2.056, 1.378, 8.919], [1.376, 8.981, 14.428], [9.383, 8.326, 9.893], [9.234, 5.376, 15.726], [6.664, 6.539, 10.602], [8.246, 1.87, 13.066], [10.116, 4.494, 10.514], [3.966, 1.674, 12.134], [1.498, 8.148, 5.32], [10.365, 4.466, 8.908], [1.488, 4.753, 12.839], [6.758, 9.815, 5.69], [2.825, 8.132, 7.531], [6.008, 3.325, 9.852], [8.307, 6.558, 8.201], [2.994, 7.885, 5.923], [4.089, 8.021, 9.972], [1.667, 0.58, 12.666], [4.31, 3.263, 12.367], [8.932, 0.849, 6.74], [0.293, 8.854, 12.062], [9.318, 9.075, 5.422], [3.603, 5.219, 7.001], [0.397, 2.699, 6.993], [4.455, 2.186, 7.388], [5.073, 0.924, 6.551], [4.947, 3.834, 10.969], [0.786, 5.16, 11.411], [5.297, 2.321, 8.787], [10.45, 8.149, 7.53], [1.056, 3.74, 8.101], [3.866, 6.874, 12.367], [9.045, 8.014, 8.359], [8.076, 9.159, 7.781], [2.061, 5.723, 25.62], [3.94, 2.688, 19.584], [9.056, 5.722, 25.616], [0.214, 7.583, 21.771], [4.182, 3.221, 16.975], [4.108, 5.55, 21.449], [1.579, 1.973, 21.564], [7.338, 2.784, 21.622], [9.05, 2.913, 25.676], [2.055, 0.472, 25.626], [0.308, 1.764, 25.254], [0.311, 0.51, 23.67], [8.726, 5.47, 20.221], [9.063, 9.602, 24.156], [9.061, 0.474, 25.628], [0.307, 3.237, 23.868], [3.808, 7.012, 25.252], [6.355, 1.65, 18.257], [5.616, 9.52, 22.088], [5.558, 8.162, 25.679], [5.455, 6.891, 18.398], [5.554, 0.472, 25.612], [10.353, 4.593, 17.208], [7.316, 0.505, 23.67], [2.059, 4.35, 24.149], [8.821, 4.215, 21.938], [2.467, 4.314, 21.853], [7.053, 2.974, 15.767], [5.556, 3.599, 18.596], [5.891, 1.505, 20.976], [9.054, 4.348, 24.15], [7.294, 5.759, 23.67], [3.822, 8.706, 21.389], [5.366, 0.135, 19.393], [7.255, 3.81, 19.842], [5.551, 4.352, 24.153], [2.061, 2.914, 25.677], [3.657, 0.116, 20.62], [2.058, 8.164, 25.678], [3.56, 6.696, 17.654], [2.718, 7.009, 20.923], [5.47, 3.998, 22.069], [7.313, 8.483, 23.867], [1.285, 8.514, 17.148], [5.554, 5.72, 25.631], [9.255, 9.399, 22.039], [3.796, 0.503, 23.665], [0.296, 5.754, 20.745], [5.559, 9.594, 24.149], [5.551, 2.912, 25.677], [5.227, 3.234, 13.695], [3.81, 8.479, 23.859], [8.768, 7.005, 21.651], [3.803, 1.763, 25.246], [3.094, 4.977, 16.639], [3.806, 3.227, 23.851], [9.654, 2.68, 16.72], [7.308, 7.012, 25.254], [0.311, 8.483, 23.857], [0.313, 5.76, 23.665], [7.301, 3.232, 23.858], [1.0, 3.756, 20.408], [0.311, 7.016, 25.248], [2.06, 9.6, 24.151], [3.813, 5.756, 23.668], [7.098, 8.245, 21.35], [6.021, 5.175, 17.35], [4.699, 8.545, 19.532], [7.304, 1.766, 25.248], [9.064, 8.162, 25.68], [0.696, 1.906, 19.283], [5.352, 7.109, 21.73], [1.569, 3.538, 16.432], [6.375, 8.146, 17.134], [7.858, 4.331, 12.826], [1.276, 5.978, 16.646], [3.562, 9.518, 12.04], [3.796, 2.038, 21.66], [3.927, 0.251, 17.908], [9.426, 10.471, 18.507], [7.234, 6.879, 19.646], [8.769, 1.89, 18.56], [1.883, 4.526, 18.818], [2.962, 9.481, 16.255], [5.252, 1.872, 15.465], [0.486, 2.136, 15.039], [7.206, 4.718, 14.858], [3.883, 5.367, 14.866], [0.165, 7.371, 15.429], [8.835, 1.617, 20.887], [9.984, 0.189, 13.886], [7.142, 9.54, 19.789], [0.61, 3.759, 13.7], [2.04, 0.924, 15.983], [8.906, 8.373, 16.125], [4.801, 5.25, 19.627], [1.87, 9.246, 22.087], [1.769, 6.192, 13.687], [9.697, 6.383, 18.395], [1.507, 6.968, 18.814], [2.479, 1.977, 17.947], [8.603, 8.466, 18.116], [0.192, 0.326, 21.021], [8.582, 10.158, 11.718], [6.155, 8.598, 14.975]]}, "structure_after_r2SCAN": {"cell_angstrom": [10.5, 10.5, 31.0], "elements": "Si Si O O O Si O Si Si O O Si O O Si O O O O O O Si O O Si Si Si Si O O O Si O O O O Si O Si O O O O O Si O O O Si O O Si O Si O O Si O O O Si O Si O O O O O Si O Si O O O O Hf O Hf O Hf O O Hf O Hf Hf O O Hf O O O Hf O Hf O Hf O O O Hf O Hf O Hf Hf O Hf O O O O O O O O O O O O Hf O O O O Hf Hf O O Hf O O O Hf Hf Hf O Hf O O Hf O O O O O O O O Ce O O O Ce O Ce Gd Gd Ce O Gd O O O O O O O O O O Gd Gd Ce Ce O Gd", "tags": "011011000100011110110110101111011001110111111100100100111010000011000100212111112222122221121212211111221112212111212121221212121222212221112211111111111111111111111111111111111", "positions_angstrom": [[5.265, 9.789, 6.376], [7.571, 5.758, 9.453], [3.848, 7.832, 14.616], [4.364, 3.748, 6.781], [8.761, 5.442, 10.495], [3.339, 6.587, 13.761], [2.082, 4.79, 7.432], [4.171, 7.804, 8.39], [0.012, 1.104, 7.103], [4.605, 10.168, 15.096], [4.382, 6.175, 8.109], [0.307, 8.926, 6.112], [2.952, 1.602, 7.586], [9.349, 3.924, 18.738], [9.159, 8.761, 11.406], [2.907, 4.062, 12.444], [8.379, 7.633, 12.282], [5.263, 8.869, 7.754], [9.676, 3.155, 11.127], [-0.146, 8.501, 19.634], [6.665, 4.502, 8.902], [4.292, 8.22, 11.528], [1.802, 2.931, 9.322], [0.81, 10.486, 6.215], [8.339, 0.326, 13.218], [8.231, 9.89, 6.348], [0.683, 9.783, 13.144], [6.835, 7.131, 12.055], [5.844, 8.47, 11.993], [2.715, 0.551, 10.117], [0.596, 0.721, 8.601], [8.24, 3.041, 11.896], [6.416, 6.547, 13.504], [3.448, 6.298, 5.74], [4.139, 8.991, 5.45], [7.127, 10.516, 14.175], [2.926, 0.475, 11.716], [7.215, 2.547, 10.706], [2.056, 1.378, 8.919], [1.358, 8.831, 14.196], [9.254, 8.333, 9.896], [8.949, 5.283, 15.463], [6.618, 6.572, 10.53], [8.551, 1.914, 13.044], [10.107, 4.565, 10.481], [3.896, 1.642, 12.181], [1.498, 8.148, 5.32], [10.365, 4.466, 8.908], [1.477, 4.792, 12.68], [6.758, 9.815, 5.69], [2.825, 8.132, 7.531], [6.042, 3.292, 9.854], [8.307, 6.558, 8.201], [2.994, 7.885, 5.923], [4.076, 8.094, 9.945], [1.523, 0.574, 12.585], [4.289, 3.223, 12.372], [8.932, 0.849, 6.74], [0.182, 8.871, 11.913], [9.318, 9.075, 5.422], [3.603, 5.219, 7.001], [0.397, 2.699, 6.993], [4.455, 2.186, 7.388], [5.073, 0.924, 6.551], [4.993, 3.768, 10.998], [0.838, 5.248, 11.25], [5.297, 2.321, 8.787], [10.45, 8.149, 7.53], [1.056, 3.74, 8.101], [3.832, 6.831, 12.216], [9.045, 8.014, 8.359], [8.076, 9.159, 7.781], [1.643, 5.719, 25.172], [3.538, 2.738, 19.25], [8.639, 5.718, 25.168], [-0.171, 7.566, 21.366], [3.896, 3.196, 16.696], [3.67, 5.548, 21.059], [1.162, 1.993, 21.195], [6.95, 2.779, 21.21], [8.632, 2.909, 25.228], [1.638, 0.468, 25.178], [-0.11, 1.76, 24.806], [-0.106, 0.506, 23.222], [8.356, 5.457, 19.805], [8.646, 9.598, 23.708], [8.644, 0.47, 25.179], [-0.111, 3.233, 23.419], [3.391, 7.008, 24.804], [5.953, 1.584, 17.914], [5.202, 9.517, 21.64], [5.14, 8.158, 25.231], [5.072, 6.9, 18.085], [5.136, 0.468, 25.164], [10.134, 4.505, 16.869], [6.899, 0.501, 23.221], [1.642, 4.346, 23.7], [8.462, 4.182, 21.508], [2.034, 4.323, 21.451], [6.945, 2.974, 15.98], [5.172, 3.608, 18.294], [5.509, 1.528, 20.572], [8.636, 4.344, 23.702], [6.877, 5.755, 23.222], [3.392, 8.708, 20.998], [5.04, 0.078, 19.117], [6.886, 3.816, 19.438], [5.134, 4.348, 23.704], [1.643, 2.91, 25.228], [3.252, 0.105, 20.221], [1.641, 8.161, 25.23], [3.201, 6.747, 17.293], [2.277, 7.011, 20.581], [5.055, 4.013, 21.638], [6.895, 8.479, 23.419], [0.852, 8.492, 16.826], [5.136, 5.716, 25.182], [8.827, 9.391, 21.626], [3.379, 0.499, 23.216], [-0.09, 5.738, 20.349], [5.142, 9.59, 23.701], [5.134, 2.908, 25.228], [5.194, 3.186, 13.714], [3.392, 8.475, 23.411], [8.401, 6.983, 21.237], [3.386, 1.759, 24.798], [2.844, 4.952, 16.352], [3.388, 3.223, 23.403], [9.545, 2.597, 16.374], [6.89, 7.008, 24.806], [-0.106, 8.479, 23.409], [-0.105, 5.756, 23.217], [6.884, 3.228, 23.409], [0.563, 3.727, 20.055], [-0.106, 7.012, 24.8], [1.643, 9.596, 23.702], [3.395, 5.752, 23.22], [6.701, 8.174, 21.01], [5.604, 5.209, 17.028], [4.25, 8.532, 19.153], [6.886, 1.762, 24.8], [8.646, 8.158, 25.231], [0.289, 1.822, 18.945], [4.92, 7.098, 21.328], [1.38, 3.509, 16.058], [6.057, 8.196, 16.942], [7.697, 4.281, 12.738], [0.996, 5.922, 16.302], [3.474, 9.504, 12.045], [3.351, 2.034, 21.267], [3.69, 0.274, 17.567], [8.911, 10.474, 17.984], [6.832, 6.824, 19.31], [8.302, 1.938, 18.034], [1.452, 4.463, 18.453], [2.772, 9.366, 16.011], [5.178, 1.667, 15.523], [0.31, 2.101, 14.635], [6.916, 4.646, 14.778], [3.784, 5.309, 14.668], [-0.145, 7.354, 15.126], [8.396, 1.616, 20.426], [9.84, -0.064, 13.866], [6.773, 9.461, 19.461], [0.48, 3.867, 13.466], [1.811, 0.804, 15.646], [8.415, 8.259, 15.712], [4.359, 5.251, 19.236], [1.443, 9.258, 21.653], [1.726, 6.216, 13.516], [9.318, 6.363, 18.026], [1.133, 6.954, 18.452], [2.122, 1.916, 17.594], [8.268, 8.427, 17.801], [-0.277, 0.315, 20.578], [8.377, 10.145, 11.731], [6.127, 8.603, 14.77]]}, "run_times": ["melt and quench of 2 cells with the learned potential PET-MAD, 64 runs (177 atoms): 2,506 to 5,642 s each on 4 vCPUs (AMD EPYC, Intel Xeon).", "r²SCAN relaxation in VASP, 128 runs (177 atoms): 2,319 to 20,330 s each on 16 vCPUs (AMD EPYC, Intel Xeon).", "HSE06 single point in VASP, 4 runs (177 atoms): 1,984 to 5,320 s each on 16 vCPUs (AMD EPYC)."]}